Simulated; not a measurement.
{"formula": "CsAuI3", "space_group": "I4/mmm", "property": "Seebeck coefficient against doping and temperature", "of": {"carriers": "holes"}, "method": {"name": "Boltzmann equation at a constant relaxation time, on HSE06's bands with spin–orbit coupling, as our own script fitted them to its levels and r²SCAN's", "program": "The DFT code and BoltzTraP2 26.3.1", "known_error": "In our tests on 16 doped crystals with gaps under 1 eV in r²SCAN, it missed 66 measured coefficients by 20 μV/K in the median, and nine in ten by under 70."}, "notes": ["BoltzTraP2 interpolated the bands from 339 k-points that symmetry leaves distinct, and misses further points near the edges by about 1 meV.", "Each mass is that of one parabolic band with as many holes and the same conductivity or Seebeck coefficient. Those are of the holes alone, and count the undoped crystal's own among them.", "While one sign of carrier conducts, the coefficient depends on how the relaxation time changes with energy, and not on its length. The second set of values has scattering in proportion to the density of states, which in doped crystals missed measurements by more, nearly always falling short, and sometimes had the wrong sign.", "The highest power factor is sought among the dopings of 10¹⁷ to 10²¹ per cm³ that give the coefficient the carriers' own sign, and leave the Fermi level within 0.5 eV of the gap.", "Doping only moves the Fermi level in the static crystal's bands, which is crude at 10²¹ per cm³. Phonon drag and polarons are left out, and whether the crystal can be so doped or so heated isn't calculated."], "caution": "Some of these results are doubtful; see the notes after them.", "structure": {"cell": {"a": 8.216, "c": 11.992}, "sites": [["Cs", "4d", 0, 0.5, 0.25], ["Au", "2a", 0, 0, 0], ["Au", "2b", 0, 0, 0.5], ["I", "4e", 0, 0, 0.2183], ["I", "8h", 0.2689, 0.2689, 0]], "relaxed_in": "r²SCAN+rVV10", "starting_structure": "a measured one from the Crystallography Open Database"}, "values": {"net_doping_per_cm3": [1e+18, 1e+19, 1e+20, 1e+21], "seebeck_coefficient_microvolt_per_K": {"300 K": [490, 295, 124, 33], "600 K": [574, 386, 198, 60], "900 K": [137, 410, 246, 81]}, "seebeck_coefficient_with_scattering_by_density_of_states_microvolt_per_K": {"300 K": [420, 229, 78, 15], "600 K": [511, 324, 141, 27], "900 K": [68, 347, 188, 42]}, "seebeck_coefficient_by_axis_microvolt_per_K": {"a": {"300 K": [490, 295, 124, 33], "600 K": [574, 386, 198, 60], "900 K": [128, 408, 245, 80]}, "c": {"300 K": [487, 292, 123, 39], "600 K": [588, 392, 206, 74], "900 K": [549, 452, 265, 113]}}, "conductivity_over_relaxation_time_1e18_per_ohm_m_s": {"300 K": [0.13, 1.3, 11, 63], "600 K": [0.1, 1.0, 9.5, 60], "900 K": [0.28, 0.88, 8.0, 55]}, "conductivity_over_relaxation_time_by_axis_1e18_per_ohm_m_s": {"a": {"300 K": [0.19, 1.9, 16, 92], "600 K": [0.15, 1.5, 14, 87], "900 K": [0.41, 1.3, 12, 80]}, "c": {"300 K": [0.012, 0.12, 1.0, 6.9], "600 K": [0.0096, 0.095, 0.88, 6.6], "900 K": [0.018, 0.084, 0.79, 6.4]}}, "undoped_seebeck_coefficient_microvolt_per_K": {"600 K": -25, "900 K": -25}, "undoped_seebeck_coefficient_with_scattering_by_density_of_states_microvolt_per_K": {"600 K": -46, "900 K": -81}, "undoped_seebeck_coefficient_by_axis_microvolt_per_K": {"a": {"600 K": -38, "900 K": -34}, "c": {"600 K": 754, "900 K": 541}}, "undoped_conductivity_over_relaxation_time_1e18_per_ohm_m_s": {"600 K": 0.016, "900 K": 0.27}, "undoped_conductivity_over_relaxation_time_by_axis_1e18_per_ohm_m_s": {"a": {"600 K": 0.023, "900 K": 0.4}, "c": {"600 K": 0.00073, "900 K": 0.013}}, "undoped_carriers_of_each_sign_per_cm3": {"600 K": 7.3e+16, "900 K": 1.5e+18}, "fermi_level_below_the_valence_band_top_eV": {"300 K": [-0.08, -0.02, 0.06, 0.27], "600 K": [-0.23, -0.11, 0.03, 0.26], "900 K": [-0.34, -0.22, -0.03, 0.24]}, "conductivity_mass_in_electron_masses": {"300 K": [0.22, 0.22, 0.25, 0.44], "600 K": [0.27, 0.28, 0.3, 0.47], "900 K": [0.33, 0.34, 0.35, 0.51]}, "seebeck_mass_in_electron_masses": {"300 K": [0.97, 0.98, 1.0, 1.1], "600 K": [1.0, 1.0, 1.0, 1.0], "900 K": [1.0, 1.0, 1.0, 0.95]}, "highest_power_factor_over_relaxation_time_1e10_W_per_m_K2_s": {"300 K": 18, "600 K": 39, "900 K": 57}, "doping_at_that_power_factor_per_cm3": {"300 K": 7e+19, "600 K": 2e+20, "900 K": 3e+20}, "seebeck_coefficient_at_that_power_factor_microvolt_per_K": {"300 K": 150, "600 K": 161, "900 K": 169}, "gap_of_these_bands_eV": 0.73}, "ground_state": {"method": "r²SCAN+rVV10", "program": "dft", "energy_above_hull_meV_per_atom": 0, "magnetic_order": "none"}, "notes_on_the_results": {"notes": ["The bands are r²SCAN's, corrected by a fit to HSE06's own levels at 34 k-points. Near the edges the fit misses a point that is left out of it by about 6 meV, on average.", "The bands have a gap of 0.73 eV, against a gap of 0.50 eV in r²SCAN with spin–orbit coupling. HSE06 was made self-consistent on a thin k-mesh, which can widen a narrow gap by about 0.05 eV.", "Within 0.3 eV of their top, the valence bands have maxima at a point near k = (0.42, 0, 0.02) (4 valleys). Here k is in the reciprocal axes of the conventional cell. Valleys with a barrier of under 15 meV between them count as one.", "The undoped crystal's own electrons and holes change the coefficient by 10 μV/K or more up to 10¹⁹ per cm³ at 900 K, and the second set's often at heavier doping and lower temperature too. Those values hang on the gap, and on giving electrons and holes the same relaxation time.", "The undoped values hang on the gap, and the coefficient above all on the assumption that electrons and holes have the same relaxation time. At 600 K they hold only for a perfect crystal, since a real one's defects can outnumber so few carriers. At 300 K the gap is too wide for the sums to give them.", "The values without an axis are for grains of all orientations side by side. It can conduct under 5% as well along c as it does at best, so the coefficient there is of little use, and a few carriers of the other sign can set it.", "The remaining notes are on the crystal's structure and ground state.", "Only estimates put some other structures of this formula higher, so one may still be lower. They rest partly on a stored DFT result in the DFT code's r²SCAN, shifted by a fit to the scale of the DFT code's r²SCAN+rVV10, and partly on a structure that a learned potential relaxed, and DFT didn't.", "In our tests on compounds of Rh, Ir, Pd, Pt or Au with oxygen or a halogen, so narrow a gap in r²SCAN+rVV10 was typically 45 to 65% narrower than HSE06's, which may itself be too wide."]}, "run_times": {"this_property": ["r²SCAN single point, 2 runs (10 atoms): 11 s (3×3×3 k-mesh) and 21 s (5×5×5 k-mesh) on 4 vCPUs.", "r²SCAN single point with band energies (10 atoms, 75 k-points, bands at 60 k-points): 8 s on 16 vCPUs (AMD EPYC).", "r²SCAN single point with band energies, 3 runs (10 atoms, 75 k-points): from 16 s (bands at 22 k-points) to 23 s (bands at 33 k-points) on 4 vCPUs (Intel Xeon), summing to 58 s.", "r²SCAN+SOC single point with band energies, 8 runs (10 atoms, 75 k-points): from 12 s (bands at 8 k-points) to 98 s (bands at 85 k-points) on 16 vCPUs (Intel Xeon), summing to 6.7 min.", "Gaussian-process model of a hybrid's correction to the bands, 3 runs: 1 to 2 s each on 4 vCPUs (AMD EPYC), summing to 5 s.", "HSE06+SOC single point with band energies, 2 runs (10 atoms, 2×2×2 k-mesh, light settings): 1.7 min (bands at 12 k-points) and 1.8 min (bands at 18 k-points) on 32 vCPUs (Intel Xeon).", "BoltzTraP2, band interpolation and Boltzmann transport (10 atoms, 7 bands, 339 irreducible k-points): 7 s on 4 vCPUs (AMD EPYC).", "BoltzTraP2, band interpolation and search for valleys (10 atoms, 7 bands, 339 irreducible k-points): 5 s on 4 vCPUs (AMD EPYC).", "Together these used 3.8 vCPU-hours."]}}